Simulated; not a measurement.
{"formula": "Co2Ti3V(PO4)6", "space_group": "P1", "property": "relaxed structure and formation energy", "method": {"name": "r²SCAN+U (U = 2.3 eV on Co, 1.4 eV on Ti and 1 eV on V)", "program": "dft", "known_error": "On oxides and halides with a U in our tests, it missed measured formation enthalpies by 0.03 eV per atom and volumes by 1% on average. Its competing phases and elements may have used any of our builds. Put on one zero, their energies agreed within 0.13 meV per atom in nine of ten, but about one magnetic run in fifty ended in another state."}, "notes": ["A learned potential took the relaxation's first steps, and DFT finished it. No distortion of lower symmetry was looked for, except any that an order of spins or orbitals brings, so the crystal may be unstable against one.", "The hull is built from a list of measured and predicted phases of these elements, in the same method. Most of those were relaxed by a learned potential and then loosely by DFT, which in a few left the potential's cell as it was.", "The energies of the metals with a U, and of O₂, F₂ and Cl₂, each have a shift that is fitted to measured formation enthalpies.", "A label such as Co1 counts that element's sites, in the structure's order.", "The formation energy is relative to Co's fitted energy, Ti's fitted energy, V's fitted energy, black P (measured enthalpies usually start from red P or else from white P, which lies higher) and O₂'s fitted energy.", "In our tests on oxides, the gap in r²SCAN with a U missed measured ones by 0.5 eV on average, and was about as often too wide as too narrow.", "r²SCAN+U can choose the wrong magnetic order, or give one to a crystal that really has none.", "With a U, an order of the d orbitals can distort a crystal far more than it really does."], "caution": "Some of these results are doubtful; see the notes after them.", "structure": {"cell": {"a": 8.436, "b": 8.448, "c": 8.477, "alpha": 60.92, "beta": 61.1, "gamma": 61.12}, "sites": [["Co", "1a", 0, 0, 0], ["Co", "1a", 0.4959, 0.4966, 0.4921], ["Ti", "1a", 0.1346, 0.1345, 0.1337], ["Ti", "1a", 0.3496, 0.3505, 0.3478], ["Ti", "1a", 0.8521, 0.853, 0.8514], ["V", "1a", 0.6376, 0.634, 0.6343], ["P", "1a", 0.0391, 0.4568, 0.7364], ["P", "1a", 0.2419, 0.9492, 0.5379], ["P", "1a", 0.4556, 0.7385, 0.0371], ["P", "1a", 0.5393, 0.2421, 0.9489], ["P", "1a", 0.7373, 0.0386, 0.4554], ["P", "1a", 0.9488, 0.5383, 0.2396], ["O", "1a", 0.0552, 0.2617, 0.8965], ["O", "1a", 0.0833, 0.938, 0.7346], ["O", "1a", 0.1126, 0.4906, 0.3064], ["O", "1a", 0.1707, 0.9939, 0.3835], ["O", "1a", 0.236, 0.4447, 0.5761], ["O", "1a", 0.2601, 0.8984, 0.0561], ["O", "1a", 0.3084, 0.1129, 0.4909], ["O", "1a", 0.3847, 0.1716, 0.9913], ["O", "1a", 0.4027, 0.7545, 0.5514], ["O", "1a", 0.4421, 0.5775, 0.2344], ["O", "1a", 0.492, 0.3071, 0.1127], ["O", "1a", 0.4973, 0.6717, 0.883], ["O", "1a", 0.5533, 0.4037, 0.7547], ["O", "1a", 0.5777, 0.2364, 0.4414], ["O", "1a", 0.6172, 0.8048, 0.9958], ["O", "1a", 0.6697, 0.8836, 0.4957], ["O", "1a", 0.7368, 0.0838, 0.9369], ["O", "1a", 0.7545, 0.5505, 0.3996], ["O", "1a", 0.8033, 0.9954, 0.617], ["O", "1a", 0.8854, 0.4982, 0.6661], ["O", "1a", 0.8976, 0.0558, 0.261], ["O", "1a", 0.9384, 0.7362, 0.0815], ["O", "1a", 0.9935, 0.3848, 0.1673], ["O", "1a", 0.995, 0.6185, 0.8026]], "relaxed_in": "r²SCAN+U (U = 2.3 eV on Co, 1.4 eV on Ti and 1 eV on V)", "before_relaxation": {"source": "a calculated one from the Materials Project", "space_group": "R3", "cell": {"a": 8.672, "c": 21.12}, "sites": [["Co", "3a", 0, 0, 0], ["Co", "3a", 0, 0, 0.4993], ["Ti", "3a", 0, 0, 0.1419], ["Ti", "3a", 0, 0, 0.3563], ["Ti", "3a", 0, 0, 0.8563], ["V", "3a", 0, 0, 0.6408], ["P", "9b", 0.0411, 0.667, 0.9158], ["P", "9b", 0.0419, 0.3751, 0.4153], ["O", "9b", 0, 0.1888, 0.8093], ["O", "9b", 0.0005, 0.1952, 0.6892], ["O", "9b", 0.0025, 0.8125, 0.3092], ["O", "9b", 0.0218, 0.1852, 0.4213], ["O", "9b", 0.0233, 0.8365, 0.921], ["O", "9b", 0.1477, 0.672, 0.8563], ["O", "9b", 0.1665, 0.4824, 0.746], ["O", "9b", 0.1669, 0.6886, 0.2424]]}}, "values": {"formation_energy_eV_per_atom": -2.599, "energy_above_hull_meV_per_atom": 16, "band_gap_eV": 0.79, "gap_is_direct": true, "least_direct_gap_eV": 0.79, "density_g_per_cm3": 3.35, "volume_Å3_per_atom": 12.15, "magnetic_order": "ferrimagnetic", "kind_of_order_is_decided_in_this_method": false, "net_moment_μB_per_formula_unit": 3.0, "dimensions_of_bonding": 3, "is_polar": true, "nearest_neighbours_Å": {"P–O": 1.49, "Ti–O": 1.87, "V–O": 1.92, "Co–O": 2.13}, "neighbours": {"Co1": "6 O at 2.14 to 2.26 Å", "Co2": "6 O at 2.13 to 2.19 Å", "Ti1": "6 O at 1.95 to 2.04 Å [TiO₆ octahedron, angles 84 to 97°]", "Ti2 and Ti3": "6 O at 1.87 to 2.06 Å [TiO₆ octahedron, uneven bonds, angles 77 to 97°]", "V": "6 O at 1.92 to 2.06 Å [VO₆ octahedron, angles 80 to 97°]", "P1, P2, P3, P4, P5 and P6": "4 O at 1.49 to 1.55 Å", "O1, O2, O5, O6, O10, O14, O17, O21 and O22": "1 P at 1.54 to 1.55 Å, 1 Ti at 2.02 to 2.06 Å and 1 Co at 2.14 to 2.26 Å", "O3, O4, O7, O8, O11, O15, O19, O23 and O24": "1 P at 1.51 to 1.55 Å and 1 Ti at 1.87 to 1.95 Å (P–O–Ti 154 to 156°)", "O9, O13 and O18": "1 P at 1.54 Å, 1 V at 2.01 to 2.06 Å and 1 Co at 2.13 to 2.19 Å", "O12, O16 and O20": "1 P at 1.49 to 1.50 Å and 1 V at 1.92 to 1.96 Å (P–O–V 154 to 155°)"}, "shortest_distances_of_other_pairs_Å": {"Co–Ti": 2.76, "Co–V": 2.88}, "lowest_mixture_of_other_formulas": [{"formula": "CoTi4(PO4)6", "space_group": "R-3", "share_of_atoms": 0.729, "formation_energy_eV_per_atom": -2.745, "structure_is_from": "the Materials Project"}, {"formula": "VPO4", "space_group": "Cmcm", "share_of_atoms": 0.167, "formation_energy_eV_per_atom": -2.574, "structure_is_from": "the Materials Project"}, {"formula": "Co3(PO4)2", "space_group": "P2_1/c", "share_of_atoms": 0.09, "formation_energy_eV_per_atom": -2.041, "structure_is_from": "the Materials Project"}, {"formula": "Co", "share_of_atoms": 0.014}], "energy_above_that_mixture_meV_per_atom": 16}, "notes_on_the_results": {"notes": ["The crystal's structure is within 0.1 Å of space group R3.", "The crystal's relaxation began in space group R3 with 36 atoms in the primitive cell, and didn't keep that symmetry.", "Through its 6 O, Co1 shares faces with 2 Ti, and corners with 6 P. Through its 6 O, Co2 shares faces with 1 Ti and 1 V, and corners with 6 P. Through its 6 O, each Ti shares a face with 1 Co, and corners with 6 P. Through its 6 O, V shares a face with 1 Co, and corners with 6 P. Through its 4 O, each P shares corners with 2 Co, 3 Ti and 1 V.", "No other structure of this formula was found to lie lower.", "The lowest calculated mixture of competing phases rests on the fitted energy of Co, with which that metal's compounds are usually off by 0.1 eV for each of its atoms, and seldom by over 0.3. Alloys and other metal-rich compounds of Co are left out in r²SCAN+U, and one of them might lower the mixture.", "The magnetic order is undecided, since the lowest states are too close to rank with confidence.", "Occupations of the d shells' natural orbitals, out of 1 for each spin, with U = 2.3 eV on Co and 1.4 eV on Ti and 1 eV on V: Co1, majority 1.00 × 3, 0.99 × 2 and minority 1.00 × 2, 0.24, 0.07, 0.06; Co2, majority 1.00 × 4, 0.99 and minority 1.00, 0.99, 0.09 × 2, 0.03; Ti1, majority 0.75, 0.23, 0.22, 0.13, 0.12 and minority 0.22, 0.21, 0.11 × 2, 0.08; Ti2, majority 0.27 × 2, 0.18, 0.17 × 2 and minority 0.27 × 2, 0.17 × 2, 0.14. Other sites are left out.", "The electrons with a U may settle in several states, and this is the lowest that a search found in this cell. The orbitals with a U have less symmetry than the starting structure, and the atoms were free to follow.", "The band gap is direct, at Γ. Both edges of the gap belong to the majority spin. The valence bands are as high at the zone-boundary point k = (0.5, 0, 0), to within 0.01 eV. Here k is in the reciprocal axes of the conventional cell."]}, "run_times": {"relaxation_and_ground_state": ["The learned potential PET-OMat, first guess at the structure, which DFT may not use (36 atoms): 20 s on 4 vCPUs (Intel Xeon).", "r²SCAN+U single point, 3 runs (36 atoms, 3×3×3 k-mesh, spin-polarised): 42 s to 3.1 min each on 16 vCPUs (AMD EPYC), summing to 4.8 min.", "r²SCAN+U search for the lowest filling of the orbitals, 3 runs (36 atoms, spin-polarised, light settings): from 98 s (8 k-points) to 30 min (9 k-points) on 4 vCPUs (AMD EPYC), summing to 42 min.", "r²SCAN+U single point, 47 runs: from 27 s (36 atoms, 48 k-points, light settings) to 5.0 min (36 atoms, 48 k-points, spin-polarised, light settings) on 16 vCPUs (AMD EPYC), summing to 78 min.", "r²SCAN+U relaxation, 6 runs (36 atoms, spin-polarised): from 2.4 min (108 k-points, 2 steps) to 5.3 min (48 k-points, 10 steps) on 16 vCPUs (AMD EPYC), summing to 22 min.", "r²SCAN+U relaxation (36 atoms, 48 k-points, spin-polarised, 5 steps): 14 min on 16 vCPUs (AMD EPYC).", "r²SCAN+U single point with band energies, 2 runs (36 atoms, 108 k-points, spin-polarised): 2.1 min (bands at 46 k-points) and 3.8 min (bands at 229 k-points) on 16 vCPUs (AMD EPYC).", "Together these used 36 vCPU-hours."]}}